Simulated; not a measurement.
{"formula": "MnPd5Al", "space_group": "P4/mmm", "property": "magnetic ground state among collinear orders", "method": {"name": "r²SCAN", "program": "dft", "known_error": "On metals of V to Ni other than oxides and halides in our tests, it told rightly whether a magnet has a net moment or is an antiferromagnet in 82 of 96, made strong magnets' net moments 14% too large on average, and gave moments to 13 of 22 that have no magnetic order. Its competing phases and elements may have used any of our builds. Put on one zero, their energies agreed within 0.13 meV per atom in nine of ten, but about one magnetic run in fifty ended in another state."}, "notes": ["The moments are spins alone, and a site's is that within a sphere whose radius is about 0.4 of its atom's shortest bond.", "A label such as Pd1 counts that element's sites, in the structure's order.", "Plain r²SCAN's moments in the antiferromagnetic metals that we tested were about right where the measured ones are large, but 1 to 2 μB too high where those are about 2 μB or less. Plain r²SCAN also gives moments, small or large, to many metals that have no magnetic order."], "caution": "Some of these results are doubtful; see the notes after them.", "values": {"magnetic_order": "antiferromagnetic", "kind_of_order_is_decided_in_this_method": true, "net_moment_μB_per_formula_unit": 0.0, "site_moments_μB": {"Mn": [4.18, -4.18], "Pd1": [0.11, -0.11], "Pd2": [0.05, -0.05]}, "list_of_orders": [{"order": "the ground state's order (spins opposed in none of the Mn–Mn pairs at 3.98 Å and all at 6.82 Å)", "energy_meV_per_magnetic_atom": -26}, {"order": "parallel spins", "energy_meV_per_magnetic_atom": 0}, {"order": "spins opposed in half of the Mn–Mn pairs at 3.98 Å and none at 6.82 Å", "energy_meV_per_magnetic_atom": 13.3}, {"order": "spins opposed in half of the Mn–Mn pairs at 3.98 Å and all at 6.82 Å", "energy_meV_per_magnetic_atom": 26}, {"order": "spins opposed in all of the Mn–Mn pairs at 3.98 Å and all at 6.82 Å", "energy_meV_per_magnetic_atom": 39}]}, "structure": {"cell": {"a": 3.99, "c": 6.785}, "sites": [["Mn", "1a", 0, 0, 0], ["Pd", "1c", 0.5, 0.5, 0], ["Pd", "4i", 0, 0.5, 0.2819], ["Al", "1d", 0.5, 0.5, 0.5]], "relaxed_in": "r²SCAN", "starting_structure": "a calculated one from the Alexandria database"}, "ground_state": {"method": "r²SCAN", "program": "dft", "energy_above_hull_meV_per_atom": 88}, "notes_on_the_results": {"notes": ["By their coarse meshes of k-points, the list's energies can be several meV off.", "Spins are parallel out to 5.64 Å, and opposed in all of the Mn–Mn pairs at 6.78 Å and in all at 7.87 Å. The spins form alternating (001) layers, 6.8 Å apart.", "This is the lowest state found from six collinear starts. The list's distances and energies, per Mn, are from rougher runs with fewer k-points, on the structure relaxed from parallel spins. With the two compared states relaxed and with the full k-points, this state lies 16.6 meV per Mn below parallel spins. The list leaves out further states, from +61 up."]}}